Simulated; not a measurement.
{"formula": "Zr3O3N2", "space_group": "Cm", "property": "lattice thermal conductivity", "of": {"temperature_K": 600}, "method": {"name": "the phonons' Boltzmann equation with three-phonon, four-phonon and isotope scattering, and wave-like tunnelling between branches, on forces from r²SCAN", "program": "The DFT code, phono3py 4.13 and FourPhonon 1.3, with our own scripts for the force constants", "known_error": "In our test of r²SCAN near 300 K on 7 crystals with such strongly damped phonons, it was typically a factor of 1.4 from the measured value, and mostly too low."}, "notes": ["The crystal is taken as perfectly ordered, and any mixing of its elements on one kind of site, as in a solid solution, would usually lower the conductivity, and greatly if their masses differ widely.", "The conductivity is a mean over directions, for the perfect lattice as it is at 0 K, whether or not that survives to this temperature.", "The force constants were fitted to the forces in 142 randomly displaced supercells, with Born charges found by perturbation theory with r²SCAN.", "The strongest bonds set the cubic forces' share, which says little of a loosely held atom.", "The carriers' medians are weighted by the heat that each mode carries, and that of the free path needn't be the product of the other two. These medians follow whichever modes still carry the heat, so more scattering can raise them.", "Branches are counted from the lowest at each wavevector.", "The phonons' mesh has 550 wavevectors, and a listed mode's share of the heat is that of all its equivalent wavevectors together. The modes nearest Γ also stand for the longer waves that the mesh misses, so their shares, and those of the lowest frequencies, depend on the mesh.", "Tunnelling between branches is in the conductivity, and is left out of the shares of the heat and of the medians.", "An element's sites are numbered in the order in which the structure lists them.", "Wavevectors q are in the reciprocal axes of the conventional cell.", "The remaining notes are on the crystal's structure and ground state.", "The gap in r²SCAN is typically 20 to 30% too narrow, by our tests."], "caution": "Some of these results are doubtful; see the notes after them.", "values": {"conductivity_W_per_m_K": 5.4, "conductivity_by_axis_W_per_m_K": {"a": 4.4, "b": 6.0, "c": 5.8}, "isotopically_pure_conductivity_W_per_m_K": 5.4, "conductivity_in_100_nm_grains_W_per_m_K": 3.9, "conductivity_by_axis_within_one_100_nm_grain_W_per_m_K": {"a": 3.2, "b": 4.4, "c": 4.0}, "frequency_below_which_heat_is_carried_in_100_nm_grains_cm-1": {"50%": 86, "90%": 270}, "percent_of_heat_by_the_lowest_three_branches_in_100_nm_grains": 63, "lattice_thermal_diffusivity_mm2_per_s": 2.0, "isochoric_heat_capacity_MJ_per_m3_K": 2.66, "heat_carriers": {"median_free_path_nm": 33, "median_speed_km_per_s": 3.5, "median_lifetime_ps": 7.9, "percent_of_heat_capacity_that_carries_half_the_heat": 0.59}, "frequency_below_which_heat_is_carried_cm-1": {"50%": 70, "90%": 224}, "percent_of_heat_by_frequency_cm-1": {"0 to 50": 34, "50 to 100": 37, "100 to 150": 12, "150 to 200": 4, "200 to 250": 5, "250 to 300": 2, "300 to 350": 1, "over 350": 5}, "percent_of_heat_by_branch": {"1": 31, "2": 25, "3": 18, "4": 5, "5": 3, "6": 1, "7 to 48": 17}, "modes_that_carry_the_most_heat": [{"branch": 2, "at": "q = (0, 0, 1/5)", "equivalent_wavevectors": 2, "frequency_cm-1": 27, "speed_km_per_s": 4.3, "lifetime_ps": 85, "percent_of_heat": 3.6}, {"branch": 1, "at": "q = (0, 1/11, 0)", "equivalent_wavevectors": 2, "frequency_cm-1": 20, "speed_km_per_s": 2.9, "lifetime_ps": 130, "percent_of_heat": 3.3}, {"branch": 2, "at": "q = (0, 1/11, 0)", "equivalent_wavevectors": 2, "frequency_cm-1": 32, "speed_km_per_s": 4.1, "lifetime_ps": 53, "percent_of_heat": 2.7}, {"branch": 3, "at": "q = (1/5, 0, 0)", "equivalent_wavevectors": 2, "frequency_cm-1": 50, "speed_km_per_s": 7.9, "lifetime_ps": 16, "percent_of_heat": 2.3}, {"branch": 1, "at": "q = (1/5, 0, 0)", "equivalent_wavevectors": 2, "frequency_cm-1": 16, "speed_km_per_s": 2.5, "lifetime_ps": 160, "percent_of_heat": 2.2}, {"branch": 3, "at": "q = (1/5, 1/11, 0)", "equivalent_wavevectors": 4, "frequency_cm-1": 70, "speed_km_per_s": 6.9, "lifetime_ps": 9.2, "percent_of_heat": 2.0}, {"branch": 3, "at": "q = (0, 1/11, 1/5)", "equivalent_wavevectors": 4, "frequency_cm-1": 75, "speed_km_per_s": 7.2, "lifetime_ps": 8.3, "percent_of_heat": 2.0}, {"branch": 1, "at": "q = (1/5, 0, 1/5)", "equivalent_wavevectors": 2, "frequency_cm-1": 31, "speed_km_per_s": 3.9, "lifetime_ps": 62, "percent_of_heat": 1.9}], "heat_capacity_weighted_anharmonic_linewidth_percent_of_frequency": 4.4, "cubic_forces_at_classical_thermal_displacements_percent_of_harmonic": 18, "four_phonon_percent_of_heat_carrying_phonons_scattering": 11, "tunnelling_percent_of_conductivity": 14}, "structure": {"cell": {"a": 10.695, "b": 4.01, "c": 10.71, "beta": 90.59}, "sites": [["Zr", "2a", 0, 0, 0], ["Zr", "2a", 0.0063, 0, 0.3839], ["Zr", "2a", 0.045, 0, 0.6924], ["Zr", "2a", 0.6716, 0, 0.193], ["Zr", "2a", 0.7194, 0, 0.5], ["Zr", "2a", 0.7266, 0, 0.8834], ["O", "2a", 0.1098, 0, 0.1952], ["O", "2a", 0.171, 0, 0.8634], ["O", "2a", 0.6166, 0, 0.7005], ["O", "2a", 0.8183, 0, 0.3289], ["O", "2a", 0.8206, 0, 0.0631], ["O", "2a", 0.9075, 0, 0.5561], ["N", "2a", 0.1601, 0, 0.5226], ["N", "2a", 0.565, 0, 0.3633], ["N", "2a", 0.5686, 0, 0.0188], ["N", "2a", 0.9092, 0, 0.8292]], "relaxed_in": "r²SCAN", "starting_structure": "a calculated one from the Materials Project"}, "ground_state": {"method": "r²SCAN", "program": "dft", "energy_above_hull_meV_per_atom": 37, "magnetic_order": "none"}, "notes_on_the_results": {"notes": ["The conductivity would be 12% higher without four-phonon scattering, and unchanged in the relaxation-time approximation.", "Our own correction for the longest sound waves, which phono3py's mesh samples poorly, gives 13% of the conductivity.", "The grains' walls are taken to scatter every phonon. The conductivity in grains includes 0.75 W/(m K) of tunnelling, which was calculated again with the walls' scattering added to the modes' widths. The values by axis within one grain include tunnelling.", "Tunnelling isn't calculated again for the mean values without four-phonon scattering and with one isotope of each element, but is held at 0.75 W/(m K).", "By the fitted force constants, the lowest optical mode at Γ is 110 cm⁻¹, moving the atoms mostly along b, with 77% of its kinetic energy on Zr (21% on Zr6 and 20% on Zr5) and 17% on O; and the lowest mode of the waves that double the cell, at the zone-boundary point q = (1, 0, 0), is 54 cm⁻¹, moving the atoms mostly along b, with 84% of its kinetic energy on Zr (16% on Zr3 and 15% on Zr4). A mode can be low because its atoms are heavy, so these shares needn't show which atom is held most loosely.", "At 600 K its phonons are strongly damped. Heat then also shifts their frequencies, which is left out, and can change the value by a third or more.", "A separate calculation of its harmonic spectrum, by frozen waves, found no imaginary mode at its own wavevectors.", "The remaining notes are on the crystal's structure and ground state.", "Another structure of this formula, one from the Materials Project in space group Cm too but with its atoms arranged differently, lies 34 meV per atom below the crystal."]}, "run_times": {"this_property": ["Drawing of randomly displaced supercells: 2 s on 4 vCPUs (AMD EPYC).", "r²SCAN single point, 24 runs: from 13 s (48 atoms, 3 k-points) to 26 s (48 atoms, 2×2×2 k-mesh) on 4 vCPUs (AMD EPYC), summing to 8.4 min.", "r²SCAN single point, 122 runs: from 8 s (80 atoms, 3 k-points) to 26 s (80 atoms, 12 k-points) on 16 vCPUs, summing to 25 min.", "r²SCAN DFPT permittivity and Born charges with their ground state (16 atoms, 48 k-points, further k-points of its own for the field's response): 22 s on 16 vCPUs (AMD EPYC).", "phono3py and FourPhonon, phonon Boltzmann transport with three-phonon scattering and randomly sampled four-phonon processes, after a fit of force constants to given forces (16 atoms, 550 three-phonon q-points): 11 min on 16 vCPUs (AMD EPYC).", "Together these used 10 vCPU-hours."]}}